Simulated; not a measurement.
{"formula": "HfPt2Ag", "space_group": "I4/mmm", "property": "electric field gradients and quadrupole couplings", "method": {"name": "r²SCAN", "program": "dft", "known_error": "These runs use's own PAW data, which differ from the ground state's."}, "notes": ["The gradients are for atoms at rest. Vzz is the tensor's principal value of largest size. A coupling is the size of eQVzz/h, for the isotope's tabulated quadrupole moment Q (Stone, IAEA, INDC(NDS)-0833, 2021).", "Spin–orbit coupling is left out, which can move the gradients at and beside Hf and Pt. In our tests it moved some heavy elements' by next to nothing, and Bi's in Bi₂Se₃ by over half.", "We haven't compared a gradient at Pt with measurement, so the known error doesn't cover it."], "caution": "Some of these results are doubtful; see the notes after them.", "values": {"sites": {"Hf": {"Vzz_1e21_V_per_m2": -9.47, "asymmetry": 0.0, "isotope": "177Hf", "quadrupole_coupling_size_MHz": 772, "highest_NQR_line_MHz": 165}, "Pt": {"Vzz_1e21_V_per_m2": 3.88, "asymmetry": 0.0, "Vzz_axis": "along c"}, "Ag": {"Vzz_1e21_V_per_m2": -7.51, "asymmetry": 0.0}}}, "structure": {"cell": {"a": 4.1, "c": 7.885}, "sites": [["Hf", "2a", 0, 0, 0], ["Pt", "4d", 0, 0.5, 0.25], ["Ag", "2b", 0, 0, 0.5]], "relaxed_in": "r²SCAN", "starting_structure": "a calculated one from the Alexandria database"}, "ground_state": {"method": "r²SCAN", "program": "dft", "energy_above_hull_meV_per_atom": 62, "magnetic_order": "none"}, "notes_on_the_results": {"notes": ["At Pt, a coarser mesh of k-points changes the gradient by 7%.", "By Löwdin's projections in the DFT code, Pt's d orbitals hold 9.00 electrons, and dxy + dx²−y² − (dxz + dyz)/2 − dz² is −0.02, with z along the axis of Vzz. These counts move charge from anions to cations, so they compare only between sites with like neighbours, and to about 0.03 electron. A positive imbalance makes Vzz more positive, but uneven p orbitals, which aren't counted, often outweigh it.", "The gradient at Pt is what is left of large parts that cancel.", "At Hf and Ag, a coarser mesh of k-points may change the gradient by up to a quarter, or by 0.04 × 10²¹ V/m² where it is small."]}, "run_times": {"this_property": ["r²SCAN single point with electric field gradients (4 atoms, 16,000 k-points): 94 s on 4 vCPUs (Intel Xeon).", "r²SCAN single point with electric field gradients on a coarser k-mesh as a check (4 atoms, 6,400 k-points): 53 s on 4 vCPUs (Intel Xeon).", "r²SCAN single point (4 atoms, 3,456 k-points): 40 s on 4 vCPUs (Intel Xeon).", "Together these used 12 vCPU-minutes."]}}